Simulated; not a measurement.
{"formula": "YMg3Ir", "space_group": "P2_1/m", "property": "Bader charges", "method": {"name": "r²SCAN, with Bader's analysis of the density", "program": "our DFT code", "known_error": "In our tests on over 100 crystals, our DFT code's and VASP's mean charges of an element differed by 0.01 e in the median, and by about 0.3 e at most, in perchlorates, where our DFT code's match a calculation with all the electrons."}, "notes": ["Sites are numbered by element in the order of the structure's list, and are given only where an element's atoms differ by 0.05 e or more.", "A Bader charge is not an oxidation state: in a salt it's usually smaller, and in an alloy it also counts how the atoms share the space.", "Our own script averages the atoms' charges, and gives any maximum of the density on a bond between two like atoms of a non-metal or metalloid to those atoms.", "Electrons between the atoms, as in an electride, count as an atom's unless the density has a maximum there.", "The values leave out spin–orbit coupling."], "structure": {"cell": {"a": 5.359, "b": 5.818, "c": 7.297, "beta": 105.52}, "sites": [["Y", "2e", 0.1135, 0.25, 0.4095], ["Mg", "2e", 0.0086, 0.25, 0.8901], ["Mg", "4f", 0.4872, 0.5028, 0.7897], ["Ir", "2e", 0.672, 0.25, 0.5356]], "relaxed_in": "r²SCAN", "starting_structure": "a calculated one from the Alexandria database"}, "values": {"mean_charges_e": {"Y": 1.56, "Mg": 0.81, "Ir": -3.98}, "charges_of_unlike_sites_e": {"Mg1": 0.5, "Mg2": 0.96}, "mean_basin_volumes_Å3": {"Y": 17.2, "Mg": 15.1, "Ir": 47.0}}, "ground_state": {"method": "r²SCAN", "program": "our DFT code", "energy_above_hull_meV_per_atom": 40, "magnetic_order": "none"}, "run_times": {"this_property": ["Our DFT code, r²SCAN single point with Bader charges (10 atoms, 420 k-points): 15 s on 16 vCPUs (AMD EPYC)."]}}